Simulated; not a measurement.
{"formula": "YPt2Si2", "space_group": "I4/mmm", "property": "plasma frequency and Fermi velocity", "method": {"name": "r²SCAN", "program": "The DFT code and BoltzTraP2 26.3.1", "known_error": "In our tests on 28 metals, its plasma frequencies missed the measured ones by 13% in the median and were mostly too high, most of all in the magnets Fe and FeSn, at 1.7 and 2.6 times the measured."}, "notes": ["BoltzTraP2 interpolated the bands from 264 irreducible k-points. The sums over the Fermi surface are at 300 K, without spin–orbit coupling. The plasma frequency is Drude's, unscreened. All electrons are taken to have one mean free path λ, which isn't calculated. Correlations that make electrons heavier are left out.", "The remaining notes are on the crystal's structure and ground state.", "A real form can lie above another if it is made at high pressure or temperature. DFT can also misrank two forms, as r²SCAN puts rutile above anatase, and hcp Co above bcc."], "caution": "The crystal's structure or ground state is in some doubt; see the notes after the results.", "structure": {"cell": {"a": 4.172, "c": 9.828}, "sites": [["Y", "2a", 0, 0, 0], ["Pt", "4d", 0, 0.5, 0.25], ["Si", "4e", 0, 0, 0.3814]], "relaxed_in": "r²SCAN", "starting_structure": "a calculated one from the Materials Project"}, "values": {"plasma_frequency_eV": 5.23, "rms_fermi_velocity_1e5_m_per_s": 5.81, "resistivity_times_mean_free_path_1e-16_ohm_m2": 11.1, "lowest_plasma_frequency_eV": 4.81, "highest_plasma_frequency_eV": 5.97, "resistivity_times_mean_free_path_along_best_axis_1e-16_ohm_m2": 8.99, "resistivity_times_mean_free_path_along_worst_axis_1e-16_ohm_m2": 12.6}, "ground_state": {"method": "r²SCAN", "program": "dft", "energy_above_hull_meV_per_atom": 73, "magnetic_order": "none"}, "notes_on_the_results": {"notes": ["The plasma frequency is 4.81 eV in the ab plane and 5.97 along c, with a root mean square of 5.23.", "The resistivity times λ is 12.6 × 10⁻¹⁶ Ω m² in the ab plane and 8.99 along c, with a harmonic mean of 11.1.", "The remaining notes are on the crystal's structure and ground state.", "The crystal lies 73 meV per atom above another structure of this formula, one from the Materials Project in space group P4/nmm."]}, "run_times": {"this_property": ["r²SCAN single point with band energies, 3 runs (5 atoms, 512 k-points): from 8 s (bands at 89 k-points) to 13 s (bands at 264 k-points) on 4 vCPUs, summing to 33 s.", "BoltzTraP2, band interpolation and Boltzmann transport, 2 runs (5 atoms, 4 bands): 7 s (89 irreducible k-points) and 8 s (264 irreducible k-points) on 4 vCPUs (AMD EPYC).", "Together these used 3.2 vCPU-minutes."]}}